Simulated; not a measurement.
{"formula": "Rh2Ir7Pt", "space_group": "P-1", "property": "Bader charges", "method": {"name": "r²SCAN, with Bader's analysis of the density", "program": "our DFT code", "known_error": "In our tests on over 100 crystals, our DFT code's and VASP's mean charges of an element differed by 0.01 e in the median, and by about 0.3 e at most, in perchlorates, where our DFT code's match a calculation with all the electrons."}, "notes": ["Sites are numbered by element in the order of the structure's list, and are given only where an element's atoms differ by 0.05 e or more.", "A Bader charge is not an oxidation state: in a salt it's usually smaller, and in an alloy it also counts how the atoms share the space.", "Our own script averages the atoms' charges, and gives any maximum of the density on a bond between two like atoms of a non-metal or metalloid to those atoms.", "Electrons between the atoms, as in an electride, count as an atom's unless the density has a maximum there.", "The values leave out spin–orbit coupling."], "values": {"mean_charges_e": {"Rh": 0.14, "Ir": -0.02, "Pt": -0.17}, "charges_of_unlike_sites_e": {"Ir1": -0.05, "Ir2": 0.01, "Ir3": -0.04, "Ir4": -0.01}, "mean_basin_volumes_Å3": {"Rh": 12.9, "Ir": 14.5, "Pt": 14.7}}, "structure": {"cell": {"a": 4.706, "b": 4.705, "c": 7.195, "alpha": 102.58, "beta": 109.07, "gamma": 99.58}, "sites": [["Rh", "2i", 0.4024, 0.7022, 0.9034], ["Ir", "1a", 0, 0, 0], ["Ir", "2i", 0.2015, 0.1003, 0.7015], ["Ir", "2i", 0.2021, 0.6012, 0.1985], ["Ir", "2i", 0.3969, 0.1951, 0.3978], ["Pt", "1g", 0, 0.5, 0.5]], "relaxed_in": "r²SCAN", "starting_structure": "a calculated one from the Alexandria database"}, "ground_state": {"method": "r²SCAN", "program": "our DFT code", "energy_above_hull_meV_per_atom": 29, "magnetic_order": "none"}, "run_times": {"this_property": ["Our DFT code, r²SCAN single point with Bader charges (10 atoms, 672 k-points): 28 s on 16 vCPUs (AMD EPYC)."]}}